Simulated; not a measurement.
{"material": "ZnO with Li on 16.7% of the cation sites and Al on 16.7% of the cation sites, stress-free", "wanted": "its permittivity, stiffness and piezoelectric constants", "series": ["ZnO with 8 Li on cation sites and 8 X on cation sites, in a cell of 48 formula units, stress-free: the element X changes", "ZnO with n Li on cation sites and n Al on cation sites, in a cell of 48 formula units, stress-free: the number n changes"], "method": "Plane-wave PAW DFT in our DFT code, at 0 K, in a neutral periodic cell of 48 formula units, Zn32Li8Al8O48, with a smooth cutoff centred at 570 eV (510 in HSE06). Structures were searched with the learned potential PET-MAD, and relaxed on the forces of r²SCAN+rVV10. The cations are in one fixed quasi-random arrangement. The cell's a and c are relaxed, and it keeps its hexagonal shape. Values in r²SCAN, PBEsol, LDA and HSE06 are each relaxed again in that functional, on its own lattice. Gaps are between the last filled and the first empty level on four k-points that include Γ, after a search for lower electronic states. Optical permittivities and Born charges are by perturbation theory, on k-points that our DFT code refines. The ions' harmonic response, the stiffness and the Berry phases are by finite differences on a shifted 2×2×2 k-mesh, and in HSE06 on those four points.", "definitions": "Permittivities are relative and at fixed strain, stiffnesses are at fixed field, and piezoelectric constants are the proper ones. All are those of one domain, with no part from moving walls, hopping defects or a change of phase. Axis 3 is c, from a cation to the anion that it bonds along c, and the tensors are averaged about it. d33f = e33/C33 and e31f = e31 − e33·C13/C33 are a clamped film's, kt² = e33²/(e33² + ε₀·ε33·C33), and the sound speed is the longitudinal one at open circuit. The effective polar frequency is that at which one vibration with all the Born charges' strength would give the ions' part of the permittivity. The shifts are means along axis 3, for a field or a strain along it, and linearity is tested only there. Coordinations are Hoppe's effective ones.", "known_errors": ["Mean errors of r²SCAN+rVV10 against measurements at room temperature, with marks that were set beforehand: undoped wurtzites' stiffness, 5% on 15 values (mark 10%); undoped wurtzites' piezoelectric constants, 17% on 6 values (mark 20%); undoped wurtzites' static permittivity, 8% on 5 values (mark 15%); d33 in wurtzite alloys other than AlScN, 57% on 4 values (mark 30%), which misses; their gain in d33, 37% on 6 changes with doping (mark 50%); wurtzites' optical permittivity, 12% on 11 values (mark 10%) and 37% on 5 changes with doping (mark 50%), which misses.", "For ZnO and its alloys alone, the sizes were off by these amounts: static permittivity +12 to +18% (2 values); constants e +9 to +43% (3 values); constants d +71 to +122% (2 values); stiffness −19 to +14% (5 values); optical permittivity +13 to +20% (7 values).", "Most alloys' measured values are films' or resonators', and laboratories differ by up to about half, so that error may not all be the method's. Strained films, GaN's piezoelectric constants and hosts other than AlN, GaN and ZnO weren't checked against measurements.", "Against denser k-meshes, in three alloys, the semilocal permittivities, stiffnesses and e33 moved by 0.2% at most, and the shears' e by under 2%.", "In 8 polar cells VASP, along our DFT code's patterns of shifts, differed on average by 12.6% in the ions' part of ε33, 1.2% in e33 and 0.3% in C33.", "In 12 nitride alloys, the standard deviation between two or three quasi-random arrangements was 0 to 8% in e33, 1 to 12% in d33f and 0 to 5% in ε33."], "phases": {"wurtzite": {"static_permittivity_33": {"r²SCAN+rVV10": 9.16, "r²SCAN": 9.31, "PBEsol": 10.03, "LDA": 9.45, "HSE06": 9.11}, "static_permittivity_11": {"r²SCAN+rVV10": 8.42, "r²SCAN": 8.55, "PBEsol": 9.25, "LDA": 8.75, "HSE06": 8.3}, "optical_permittivity_33": {"r²SCAN+rVV10": 3.79, "r²SCAN": 3.75, "PBEsol": 4.28, "LDA": 4.19, "HSE06": 3.41}, "optical_permittivity_11": {"r²SCAN+rVV10": 3.7, "r²SCAN": 3.67, "PBEsol": 4.17, "LDA": 4.08, "HSE06": 3.35}, "e33_C_per_m2": {"r²SCAN+rVV10": 1.32, "r²SCAN": 1.22, "PBEsol": 1.23, "LDA": 1.35, "HSE06": 1.1}, "e31_C_per_m2": {"r²SCAN+rVV10": -0.56, "r²SCAN": -0.52, "PBEsol": -0.53, "LDA": -0.58, "HSE06": -0.45}, "e15_C_per_m2": {"r²SCAN+rVV10": -0.5, "r²SCAN": -0.46, "PBEsol": -0.47, "LDA": -0.51, "HSE06": -0.4}, "d33_pm_per_V": {"r²SCAN+rVV10": 13.3, "r²SCAN": 12.1, "PBEsol": 12.8, "LDA": 13.3, "HSE06": 10.6}, "d31_pm_per_V": {"r²SCAN+rVV10": -6.1, "r²SCAN": -5.6, "PBEsol": -5.9, "LDA": -6.2, "HSE06": -4.7}, "d15_pm_per_V": {"r²SCAN+rVV10": -12.4, "r²SCAN": -11.1, "PBEsol": -12.0, "LDA": -12.6, "HSE06": -8.9}, "d33f_pm_per_V": {"r²SCAN+rVV10": 7.28, "r²SCAN": 6.83, "PBEsol": 7.15, "LDA": 7.15, "HSE06": 6.33}, "e31f_C_per_m2": {"r²SCAN+rVV10": -1.21, "r²SCAN": -1.1, "PBEsol": -1.12, "LDA": -1.25, "HSE06": -0.95}, "thickness_coupling_kt2_percent": {"r²SCAN+rVV10": 10.6, "r²SCAN": 9.2, "PBEsol": 9.0, "LDA": 10.4, "HSE06": 7.9}, "C33_GPa": {"r²SCAN+rVV10": 181, "r²SCAN": 179, "PBEsol": 173, "LDA": 189, "HSE06": 174}, "C11_GPa": {"r²SCAN+rVV10": 184, "r²SCAN": 182, "PBEsol": 174, "LDA": 190, "HSE06": 181}, "C12_GPa": {"r²SCAN+rVV10": 101, "r²SCAN": 96, "PBEsol": 93, "LDA": 105, "HSE06": 89}, "C13_GPa": {"r²SCAN+rVV10": 89, "r²SCAN": 84, "PBEsol": 82, "LDA": 93, "HSE06": 78}, "C44_GPa": {"r²SCAN+rVV10": 41, "r²SCAN": 42, "PBEsol": 39, "LDA": 40, "HSE06": 45}, "sound_speed_along_c_km_per_s": {"r²SCAN+rVV10": 6.46, "r²SCAN": 6.4, "PBEsol": 6.28, "LDA": 6.49, "HSE06": 6.29}, "gap_eV": {"r²SCAN+rVV10": 1.42, "r²SCAN": 1.45, "PBEsol": 0.93, "LDA": 1.02, "HSE06": 2.63}, "lattice_constants_A": {"r²SCAN+rVV10": [3.183, 5.083], "r²SCAN": [3.194, 5.101], "PBEsol": [3.19, 5.104], "LDA": [3.148, 5.04], "HSE06": [3.207, 5.111]}, "what_explains_them_in_r²SCAN+rVV10": {"c_over_a": 1.597, "mean_u": 0.3814, "least_and_most_buckling_of_a_column_A": [0.48, 0.75], "volume_per_cation_site_A3": 22.3, "density_g_per_cm3": 4.857, "by_element": {"Zn": {"coordination": 3.8, "bond_A": 1.956, "bader_charge_e": 1.28, "born_charge_11_33_e": [2.01, 2.07], "shift_against_O_pm_per_MV_per_cm": 0.37, "shift_against_O_pm_per_percent_of_strain": 1.37}, "Li": {"coordination": 3.7, "bond_A": 1.935, "bader_charge_e": 0.89, "born_charge_11_33_e": [1.02, 1.04], "shift_against_O_pm_per_MV_per_cm": 0.28, "shift_against_O_pm_per_percent_of_strain": 0.92}, "Al": {"coordination": 3.9, "bond_A": 1.782, "bader_charge_e": 2.56, "born_charge_11_33_e": [2.66, 2.75], "shift_against_O_pm_per_MV_per_cm": 0.23, "shift_against_O_pm_per_percent_of_strain": 0.86}, "O": {"coordination": 3.7, "bond_A": 1.908, "bader_charge_e": -1.43, "born_charge_11_33_e": [-1.95, -2.01]}}, "largest_shear_stress_that_the_held_shape_leaves_GPa": 0.2, "effective_polar_frequency_11_33_per_cm": [406, 392], "ions'_part_of_the_permittivity_33": {"linear": 5.37, "between fields of ±1 MV/cm": 5.37}, "with_the_ions_clamped": {"e33_C_per_m2": -0.49, "C33_GPa": 319}, "ions'_part_of_e33_C_per_m2": {"linear": 1.81, "between strains of ±0.5%": 1.81}}}}, "changes": {"from": "ZnO, stress-free", "the wurtzite phase's static permittivity along c": {"r²SCAN+rVV10": -0.36, "r²SCAN": -0.34, "PBEsol": -0.83, "LDA": -0.66, "HSE06": 0.07, "methods_agree_on_the_sign": "no"}, "the wurtzite phase's e33, in C/m²": {"r²SCAN+rVV10": -0.01, "r²SCAN": -0.04, "PBEsol": -0.02, "LDA": 0.03, "HSE06": -0.06, "methods_agree_on_the_sign": "no"}, "the wurtzite phase's d33 with its plane clamped, in pm/V": {"r²SCAN+rVV10": 1.33, "r²SCAN": 1.12, "PBEsol": 1.4, "LDA": 1.64, "HSE06": 1.03, "methods_agree_on_the_sign": "yes"}, "the wurtzite phase's thickness coupling kt², in %": {"r²SCAN+rVV10": 2.0, "r²SCAN": 1.4, "PBEsol": 2.1, "LDA": 2.9, "HSE06": 0.8, "methods_agree_on_the_sign": "yes"}, "the wurtzite phase's C33, in GPa": {"r²SCAN+rVV10": -42, "r²SCAN": -42, "PBEsol": -44, "LDA": -50, "HSE06": -45, "methods_agree_on_the_sign": "yes"}}, "r²SCAN+rVV10_structure_of_the_wurtzite_phase": {"cell_A": [[9.55, 0.0, 0.0], [0.0, 11.027, 0.0], [0.0, 0.0, 10.166]], "fractional_positions": {"Zn": "0.9970 0.9905 0.9959; 0.1733 0.2452 0.9978; 0.0050 0.1689 0.2473; 0.0030 0.9963 0.5015; 0.1764 0.2457 0.5034; 0.0079 0.1619 0.7480; 0.1779 0.4168 0.7476; 0.9963 0.6697 0.2484; 0.1716 0.9253 0.2530; 0.0060 0.4965 0.5058; 0.0035 0.6701 0.7554; 0.1790 0.9182 0.7480; 0.3283 0.1643 0.2404; 0.4910 0.4125 0.2502; 0.4892 0.2430 0.5149; 0.3338 0.4999 0.9981; 0.5016 0.7579 0.9842; 0.4982 0.9254 0.2374; 0.5109 0.7641 0.5118; 0.4917 0.9255 0.7569; 0.8342 0.2439 0.9966; 0.6635 0.1667 0.2449; 0.6600 0.0032 0.4952; 0.8341 0.2457 0.5036; 0.6565 0.1676 0.7495; 0.8326 0.4147 0.7506; 0.6639 0.4955 0.9921; 0.8272 0.9173 0.2418; 0.6628 0.4973 0.5103; 0.8327 0.7535 0.5040; 0.6631 0.6671 0.7588; 0.8272 0.9175 0.7626", "Li": "0.1700 0.4141 0.2537; 0.3354 0.0029 0.9900; 0.3375 0.0017 0.5006; 0.3367 0.1663 0.7499; 0.4960 0.4194 0.7468; 0.3362 0.6670 0.7477; 0.6647 0.9983 0.9965; 0.8233 0.7538 0.0037", "Al": "0.0028 0.5002 0.0050; 0.1728 0.7458 0.9998; 0.1658 0.7482 0.5029; 0.4968 0.2494 0.9915; 0.3338 0.6619 0.2501; 0.3289 0.4999 0.5040; 0.8347 0.4199 0.2502; 0.6651 0.6635 0.2521", "O": "0.0002 0.9983 0.1925; 0.1646 0.2580 0.1886; 0.0023 0.1659 0.4402; 0.1793 0.4244 0.4436; 0.0004 0.9932 0.6925; 0.1678 0.2526 0.6929; 0.0019 0.1632 0.9436; 0.1537 0.4251 0.9478; 0.9833 0.4979 0.1823; 0.1820 0.7373 0.1815; 0.0135 0.6703 0.4413; 0.1657 0.8951 0.4401; 0.0012 0.5017 0.6957; 0.1672 0.7455 0.6742; 0.0207 0.6561 0.9589; 0.1623 0.8934 0.9432; 0.3295 0.9980 0.1784; 0.5007 0.2556 0.1709; 0.3359 0.1663 0.4291; 0.4843 0.4320 0.4408; 0.3327 0.0043 0.6844; 0.4982 0.2587 0.6970; 0.3454 0.1758 0.9441; 0.4970 0.4073 0.9506; 0.3316 0.5121 0.1956; 0.4985 0.7263 0.2066; 0.3123 0.6581 0.4300; 0.4989 0.9144 0.4279; 0.3325 0.5078 0.6739; 0.4997 0.7501 0.6942; 0.3234 0.6693 0.9468; 0.4988 0.9208 0.9464; 0.6670 0.0042 0.1851; 0.8315 0.2691 0.1943; 0.6632 0.1761 0.4359; 0.8369 0.4219 0.4251; 0.6674 0.0012 0.6863; 0.8354 0.2483 0.6941; 0.6564 0.1812 0.9462; 0.8495 0.4252 0.9504; 0.6789 0.5043 0.2047; 0.8173 0.7390 0.1998; 0.6667 0.6633 0.4278; 0.8326 0.9163 0.4366; 0.6686 0.5001 0.6960; 0.8347 0.7466 0.6932; 0.6653 0.6618 0.9526; 0.8294 0.9117 0.9489"}}, "run_times": ["one phase's search with PET-MAD, and its r²SCAN+rVV10 relaxations in our DFT code, 2 runs (96 atoms): 130 to 280 s each on 8 vCPUs (Intel Xeon).", "r²SCAN+rVV10 relaxations and responses to fields and strains, for 1 phase, in our DFT code (96 atoms): 3,098 s on 16 vCPUs (AMD EPYC).", "the phases relaxed again in r²SCAN, in our DFT code, with steps from PET-MAD (96 atoms): 47 s on 8 vCPUs (Intel Xeon).", "r²SCAN relaxations and responses to fields and strains, for 1 phase, in our DFT code (96 atoms): 2,664 s on 16 vCPUs (AMD EPYC).", "the phases relaxed again in PBEsol, in our DFT code, with steps from PET-MAD (96 atoms): 38 s on 8 vCPUs (Intel Xeon).", "PBEsol relaxations and responses to fields and strains, for 1 phase, in our DFT code (96 atoms): 2,600 s on 16 vCPUs (Intel Xeon).", "the phases relaxed again in LDA, in our DFT code, with steps from PET-MAD (96 atoms): 54 s on 8 vCPUs (Intel Xeon).", "LDA relaxations and responses to fields and strains, for 1 phase, in our DFT code (96 atoms): 2,834 s on 16 vCPUs (Intel Xeon).", "HSE06 relaxations and responses to fields and strains, for 1 phase, in our DFT code (96 atoms): 8,217 s on 16 vCPUs (AMD EPYC)."]}